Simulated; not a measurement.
{"formula": "GdVO3", "space_group": "Pnma", "property": "a calculation that gave no result", "of": {"calculation": "a core-hole calculation", "settings": {"element": "V", "functional": "hse06"}}, "method": {"name": "a core-hole calculation in HSE06, for the crystal as relaxed in r²SCAN+U (U = 1 eV on V)", "program": "dft"}, "notes": ["The remaining notes are on the crystal's structure and ground state.", "In our tests on oxides, the gap in r²SCAN with a U missed measured ones by 0.5 eV on average, and was about as often too wide as too narrow.", "r²SCAN+U can choose the wrong magnetic order, or give one to a crystal that really has none."], "structure": {"cell": {"a": 5.701, "b": 7.59, "c": 5.331}, "sites": [["Gd", "4c", 0.0675, 0.25, 0.4822], ["V", "4a", 0, 0, 0], ["O", "4c", 0.4626, 0.25, 0.6054], ["O", "8d", 0.1918, 0.5531, 0.6988]], "relaxed_in": "r²SCAN+U (U = 1 eV on V)", "starting_structure": "a calculated one from the Materials Project"}, "ground_state": {"method": "r²SCAN+U", "program": "dft", "energy_above_hull_meV_per_atom": 0, "magnetic_order": "ferrimagnetic"}, "notes_on_the_results": {"notes": ["The supercell needed more memory than a run is given here."]}, "run_times": {"this_calculation": ["HSE06 single point (20 atoms, 32 k-points, spin-polarised): 8.8 min on 16 vCPUs (AMD EPYC).", "PBEsol+U DFPT permittivity and Born charges with their ground state (20 atoms, 144 k-points, 576-point k-mesh for the field's response in a reduced basis, spin-polarised): 6.8 min on 16 vCPUs (AMD EPYC).", "pydefect, image-charge correction: 2 s on 4 vCPUs (AMD EPYC).", "HSE06 ΔSCF core-level binding energy from a ground state and a core-hole run, out of memory (80 atoms, 2×2×2 k-mesh, spin-polarised): 10 s on 32 vCPUs (AMD EPYC).", "Together these used 4.3 vCPU-hours."]}}